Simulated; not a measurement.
{"formula": "SrScCmO4", "space_group": "Cmc2_1", "property": "relaxed structure and formation energy", "method": {"name": "r²SCAN", "program": "dft", "known_error": "On compounds of Pa to Cm in our tests, with or without rVV10, it missed over 50 measured formation enthalpies by 0.07 to 0.08 eV per atom and 147 volumes by 2.2% on average."}, "notes": ["DFT took every step of the relaxation. No distortion of lower symmetry was looked for, except any that an order of spins or orbitals brings, so the crystal may be unstable against one.", "The values with spin–orbit coupling rest on a further run, with no atom moved and the spins started along c. All the others leave it out. With Pa to Cm we haven't tested the coupling's effect on the formation energy against measurement, and it can differ much between functionals and between programs.", "The hull is built from a list of measured and predicted phases of these elements, in the same method. Most of those were relaxed by a learned potential and then loosely by DFT, which in a few left the potential's cell as it was.", "In our tests the cohesive energies of 22 transition metals missed by 0.4 eV per atom on average, and a compound carries its elements' errors in proportion.", "In our tests the cohesive energies of Th to Cm missed by up to 1 eV per atom.", "The density takes Cm's mass number as 247.", "A label such as O1 counts that element's sites, in the structure's order.", "Our list of phases has no other structure of this formula, so none was compared.", "Nearly all the compounds of Cm from which the hull is built are copies of like elements' compounds, so a missing competing phase is likelier than usual.", "Curium has no stable isotope, so this crystal is radioactive.", "Its gap is called direct or indirect in the zone of the magnetic cell, which is twice as large as the crystal's primitive cell and folds its bands.", "The gap in r²SCAN is typically 20 to 30% too narrow, by our tests.", "With spin–orbit coupling a gap in r²SCAN is usually too narrow, so it needn't be nearer the real one than the gap without.", "r²SCAN can choose the wrong magnetic order, or give one to a crystal that really has none."], "structure": {"cell": {"a": 5.642, "b": 12.219, "c": 5.838}, "sites": [["Sr", "4a", 0, 0.1054, 0], ["Sc", "4a", 0, 0.2467, 0.4835], ["Cm", "4a", 0, 0.3937, 0.9764], ["O", "4a", 0, 0.0834, 0.4199], ["O", "4a", 0, 0.4305, 0.5855], ["O", "8b", 0.2417, 0.2763, 0.2254]], "relaxed_in": "r²SCAN", "before_relaxation": {"source": "a guess, made by putting other elements into another crystal's structure, with its cell estimated from like compounds, by learned potentials and a fit to DFT's volumes", "space_group": "Cmc2_1", "cell": {"a": 5.653, "b": 12.173, "c": 5.838}, "sites": [["Sr", "4a", 0, 0.1044, 0], ["Sc", "4a", 0, 0.246, 0.483], ["Cm", "4a", 0, 0.394, 0.979], ["O", "4a", 0, 0.0837, 0.4168], ["O", "4a", 0, 0.4326, 0.5936], ["O", "8b", 0.2404, 0.2783, 0.2235]]}}, "values": {"formation_energy_eV_per_atom": -3.452, "energy_above_hull_meV_per_atom": 48, "cohesive_energy_eV_per_atom": 6.45, "band_gap_eV": 3.84, "gap_is_direct": false, "least_direct_gap_eV": 3.85, "density_g_per_cm3": 7.32, "volume_Å3_per_atom": 14.37, "magnetic_order": "antiferromagnetic", "kind_of_order_is_decided_in_this_method": true, "net_moment_μB_per_formula_unit": 0.0, "formation_energy_with_spin_orbit_eV_per_atom": -3.442, "band_gap_with_spin_orbit_eV": 3.49, "dimensions_of_bonding": 3, "is_polar": true, "nearest_neighbours_Å": {"Sc–O": 2.03, "Cm–O": 2.24, "Sr–O": 2.35}, "neighbours": {"Sr": "8 O at 2.35 to 2.90 Å [1 more O at 3.40 Å]", "Sc": "6 O (5 at 2.03 to 2.06 and 1 at 2.32 Å) [ScO₆ octahedron, uneven bonds, angles 83 to 93°]", "Cm": "8 O (4 at 2.24 to 2.46 and 4 at 2.85 to 2.93 Å)", "O1": "1 Sc at 2.03 Å, 2 Sr at 2.35 and 2.47 Å and 2 Cm at 2.85 Å", "O2": "2 Cm at 2.24 and 2.33 Å, 1 Sc at 2.32 Å and 2 Sr at 2.90 Å", "O3": "2 Sc at 2.05 and 2.06 Å (162° apart), 2 Cm at 2.46 and 2.93 Å and 2 Sr at 2.60 and 2.82 Å"}, "shortest_distances_of_other_pairs_Å": {"Sc–Cm": 3.3, "Sr–Sc": 3.31, "Sr–Cm": 3.53, "Sr–Sr": 3.89, "Cm–Cm": 3.91}, "lowest_mixture_of_other_formulas": [{"formula": "ScCmO3", "space_group": "Pnma", "share_of_atoms": 0.714, "formation_energy_eV_per_atom": -3.709, "structure_is_by_analogy": true}, {"formula": "SrO", "space_group": "Fm-3m", "share_of_atoms": 0.286, "formation_energy_eV_per_atom": -2.976, "structure_is_from": "the Materials Project"}], "energy_above_that_mixture_meV_per_atom": 48}, "notes_on_the_results": {"notes": ["Through its 8 O, Sr shares faces with 3 Sc and 3 Cm, edges with 1 Sc and 2 Cm, and corners with 8 Sr, 1 Sc and 2 Cm. Through its 6 O, Sc shares faces with 3 Sr and 3 Cm, edges with 1 Sr and 1 Cm, and corners with 1 Sr, 4 Sc (Sc–O–Sc 162°) and 1 Cm. Through its 8 O, Cm shares faces with 3 Sr and 3 Sc, edges with 2 Sr and 1 Sc, and corners with 2 Sr, 1 Sc and 8 Cm.", "The formation energy is relative to fcc Sr (ferromagnetic in r²SCAN, unlike the real metal; the moments lower that metal by about 8 meV per Sr atom), hcp Sc (ferromagnetic in r²SCAN, unlike the real metal; the moments lower that metal by about 40 meV per Sc atom), antiferromagnetic distorted double hcp Cm and O₂ molecules.", "The relaxed crystal is itself among the listed phases, one built by analogy with a form of SrSmScO₄."]}, "run_times": {"relaxation_and_ground_state": ["r²SCAN single point, 6 runs (spin-polarised): from 59 s (14 atoms, 48 k-points, light settings) to 2.0 min (14 atoms, 48 k-points) on 4 vCPUs (Intel Xeon), summing to 8.8 min.", "r²SCAN single point, 7 runs (spin-polarised): from 17 s (28 atoms, 24 k-points, light settings) to 79 s (28 atoms, 100 k-points) on 16 vCPUs (Intel Xeon), summing to 4.3 min.", "r²SCAN relaxation (14 atoms, 48 k-points, spin-polarised, 8 steps): 2.3 min on 16 vCPUs (Intel Xeon).", "r²SCAN single point with band energies, 3 runs (28 atoms, spin-polarised): from 81 s (18 k-points, bands at 13 k-points) to 4.0 min (100 k-points, bands at 56 k-points) on 16 vCPUs (Intel Xeon), summing to 8.1 min.", "r²SCAN+SOC single point with band energies, 2 runs (28 atoms, 18 k-points): 7.3 min (bands at 13 k-points) and 54 min (with a search for the band edges over many further k-points) on 16 vCPUs (Intel Xeon).", "Together these used 21 vCPU-hours."]}}